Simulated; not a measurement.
{"property": "segregation of a dopant, solute or vacancy to a planar fault", "host": "Si", "host_structure": "diamond-cubic", "fault": "intrinsic stacking fault on (1 1 1)", "guest": "Sb on a site of Si, at a charge of +1", "series": ["Guests on sites of Si at the intrinsic stacking fault on (1 1 1) in diamond-cubic Si"], "definition": "A segregation energy is that of the cell with the guest at a site, less that with it at the reference, 12.2 Å from the fault's middle. A negative one means that the fault binds the guest. The cell has a uniform background of opposite charge, and no free carriers. The record is for this charge alone, which needn't be the stable one.", "method": "r²SCAN in VASP 6.6.1, with plane waves and PAW, in a fixed periodic cell of 192 sites, in which the faults lie 25 Å apart and the guest 13.3 Å from its images. The learned potential PET-MAD, which knows no charge, relaxed 24 starts, with the guest or its neighbours pushed off each site. r²SCAN relaxed every atom, from each ideal site, shaken and without symmetry. It took the PAW files Si and Sb_GW, and our own optimiser moved the atoms. Any Bader charges are critic2's, on VASP's grid, and any moments are within the PAW spheres. The plane waves had a cutoff of 350 eV, with Gaussian smearing of 0.01 eV, and energies are taken to zero width. The k-mesh was 2×2×1, shifted off Γ. Each final structure was run with and without spin, unless it had closed shells and a gap of over 0.4 eV, and the lower state kept. HSE06 and PBEsol repeated the main sites as single points on r²SCAN's structures, at 350 and 350 eV. The structures were scaled by 0.999 for PBEsol, which brings the pure host to that functional's own volume. HSE06 began from r²SCAN's spin, at the one k-point (¼, ¼, ¼) and with a coarser grid for the orbitals, and its energies add r²SCAN's change from those to its own mesh and grid. There is no spin–orbit coupling, and no vibration or temperature. Neighbours are listed out to 2.87 Å, or to 1.22 times the nearest one's distance if that is more. The clean fault's and the perfect crystal's values are from smaller cells, with their own meshes and cutoffs. VASP's warning BRMIX is harmless where it comes from starting a charged cell with neutral atoms' densities.", "known_errors": "No segregation energy has been checked against a measurement. Wider or longer cells moved ten guests' energies by 0.003 eV (3%) on average, and at most by 0.019. A search with about three times the starts, and harder shakes, changed one of 32 cases drawn at random by over 0.01 eV: an interstitial H, by 0.08. None of those guests had a lone pair. Any checks and tests that are quoted were made in another program, our DFT code, on like cells. On 33 cases in semiconductors, the two programs' segregation energies differed on average by 0.005 eV (2%) in r²SCAN and 0.004 (2%) in HSE06, and at most by 0.04 of 1.5 eV.", "doubts": ["Some of these results are doubtful; see the notes after them."], "segregation_energy_on_the_site_nearest_the_fault's_middle_eV": {"r2SCAN": -0.05, "HSE06": -0.039, "PBEsol": -0.042}, "agreement": "The methods agree on the sign. They span 0.011, or 25% of their mean size.", "sites": [{"height_ang": -0.4, "segregation_energy_eV": {"r2SCAN": -0.05, "HSE06": -0.039, "PBEsol": -0.042}, "r2SCAN": {"without_the_guest": {"stacking": "hexagonal", "neighbours_ang": "3 Si at 2.358, 1 Si at 2.372"}, "neighbours_ang": "3 Si at 2.563, 1 Si at 2.573", "move_off_the_site_ang": 0.01, "bader_charge_e": -0.4, "gap_on_a_mesh_that_misses_the_band_edges_eV": 1.0}}, {"height_ang": -2.77, "segregation_energy_eV": {"r2SCAN": -0.043, "HSE06": -0.036, "PBEsol": -0.037}, "r2SCAN": {"without_the_guest": {"stacking": "hexagonal", "neighbours_ang": "3 Si at 2.357, 1 Si at 2.372"}, "neighbours_ang": "3 Si at 2.561, 1 Si at 2.570", "move_off_the_site_ang": 0.0, "bader_charge_e": -0.4, "gap_on_a_mesh_that_misses_the_band_edges_eV": 1.0}}, {"height_ang": -3.56, "segregation_energy_eV": {"r2SCAN": -0.005}, "r2SCAN": {"without_the_guest": {"stacking": "cubic", "neighbours_ang": "4 Si at 2.356"}, "neighbours_ang": "4 Si at 2.559", "move_off_the_site_ang": 0.01, "bader_charge_e": -0.4, "gap_on_a_mesh_that_misses_the_band_edges_eV": 0.97}}, {"height_ang": -5.91, "segregation_energy_eV": {"r2SCAN": 0.001}, "r2SCAN": {"without_the_guest": {"stacking": "cubic", "neighbours_ang": "4 Si at 2.355"}, "neighbours_ang": "4 Si at 2.558", "move_off_the_site_ang": 0.0, "bader_charge_e": -0.4, "gap_on_a_mesh_that_misses_the_band_edges_eV": 0.95}}, {"height_ang": -9.84, "segregation_energy_eV": {"r2SCAN": 0.0}, "r2SCAN": {"without_the_guest": {"stacking": "cubic", "neighbours_ang": "4 Si at 2.355"}, "neighbours_ang": "4 Si at 2.559", "move_off_the_site_ang": 0.0, "bader_charge_e": -0.4, "gap_on_a_mesh_that_misses_the_band_edges_eV": 0.91}}, {"height_ang": -12.19, "role": "the reference", "stands_at_eV": 0.0, "r2SCAN": {"without_the_guest": {"stacking": "cubic", "neighbours_ang": "4 Si at 2.355"}, "neighbours_ang": "4 Si at 2.558", "move_off_the_site_ang": 0.0, "bader_charge_e": -0.4, "gap_on_a_mesh_that_misses_the_band_edges_eV": 0.9}}], "clean_fault_r2SCAN": {"energy_mJ_per_m2": 55.2, "expansion_along_the_normal_ang": 0.042, "volume_for_each_site_ang3": 20.16}, "perfect_crystal_r2SCAN": {"space_group": "Fd-3m (227)", "unstrained_cell_to_which_the_indices_refer": {"a_ang": 5.44, "b_ang": 5.44, "c_ang": 5.44, "alpha": 90.0, "beta": 90.0, "gamma": 90.0}, "bulk_modulus_at_fixed_shape_and_sites_GPa": 98, "unstrained_gap_on_its_own_denser_mesh_eV": 0.78}, "structures_r2SCAN": {"about": "The atoms are those nearest the guest, in Å from it, with z along the fault's normal.", "cell_ang": [[11.54, -6.663, 0.0], [0.0, 13.325, 0.0], [0.0, 0.0, 25.168]], "at_a_height_of_-0.4_ang": ["Sb 0.000 0.000 0.000", "Si 2.088 1.205 0.869", "Si 0.000 -2.411 0.870", "Si -2.088 1.205 0.869", "Si 0.000 0.000 -2.573", "Si 1.940 3.378 0.001", "Si 3.895 -0.009 0.001", "Si -1.955 -3.368 0.001", "Si 1.956 -3.368 0.001", "Si -3.895 -0.009 0.001", "Si -1.939 3.378 0.001", "Si 1.958 1.131 -3.187", "Si 0.000 -2.262 -3.187", "Si -1.959 1.131 -3.188", "Si -1.942 1.121 3.224", "Si 1.943 1.122 3.225", "Si 0.000 -2.243 3.224", "Si 0.001 0.000 3.957"], "at_the_reference": ["Sb 0.000 0.000 0.000", "Si 2.087 1.205 -0.859", "Si 0.000 -2.410 -0.859", "Si 0.000 0.000 2.559", "Si -2.087 1.205 -0.861", "Si -1.955 -3.366 0.005", "Si 1.938 3.377 0.005", "Si 3.893 -0.010 0.005", "Si 1.956 -3.366 0.005", "Si -3.893 -0.009 0.006", "Si -1.938 3.376 0.006", "Si -1.958 -1.130 3.176", "Si 1.959 -1.130 3.175", "Si 0.000 2.261 3.175", "Si 0.000 -2.238 -3.197", "Si 1.939 1.119 -3.197", "Si -1.939 1.120 -3.198"]}, "notes_on_the_results": {"doubts": ["On annealing, donors are measured to lower this fault's energy, and acceptors to leave it unchanged. Like calculations in our DFT code partly miss that: they bind P, As and Sb with their electrons, but also B and Ga with their holes, and they repel ionised P."]}, "run_times": ["r²SCAN relaxation of the perfect crystal, in VASP (2 atoms): 40 s on 16 vCPUs (AMD EPYC).", "r²SCAN relaxation of a fault, with single points of it and of the perfect crystal, in VASP (16 atoms): 158 s on 32 vCPUs (AMD EPYC).", "a search of a guest's sites and forms on the learned potential PET-MAD (192 atoms): 76 s on 16 vCPUs (Intel Xeon).", "r²SCAN runs of the wide cell without a guest, in VASP, 2 runs (192 atoms): 298 to 1,831 s each on 32 vCPUs (AMD EPYC, Intel Xeon).", "r²SCAN relaxation and single point of a guest at one site, in VASP, 6 runs (192 atoms): 1,055 to 1,628 s each on 32 vCPUs (AMD EPYC, Intel Xeon).", "HSE06 single points on r²SCAN's structures, in VASP, 3 runs (192 atoms): 997 to 1,756 s each on 32 vCPUs (AMD EPYC).", "PBEsol search for the perfect crystal's volume, in VASP (2 atoms): 10 s on 16 vCPUs (Intel Xeon).", "PBEsol single points on r²SCAN's structures, in VASP, 3 runs (192 atoms): 231 to 366 s each on 32 vCPUs (AMD EPYC, Intel Xeon)."]}